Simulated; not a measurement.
{"formula": "Sc2O3", "space_group": "Ia-3", "property": "an insulator's quasiparticle gap, as photoemission measures it", "method": {"name": "G₀W₀, starting from the crystal as relaxed in r²SCAN", "program": "dft", "settings": {"start": "PBE"}, "as_run": ["G₀W₀ from PBE, by the DFT code, on the structure that r²SCAN relaxed in the DFT code, with the screening's full dependence on frequency and without spin–orbit coupling or phonons."], "by_quantity": ["band gap, least direct gap: G₀W₀ from PBE"], "in_general": "One step of many-body perturbation theory corrects a starting functional's band edges for screened exchange and correlation. Excitons, phonons and spin–orbit coupling, which usually lower absorption edges, are left out. Started from r²SCAN it averaged 0.1 eV above 24 simple solids' measured gaps, and started from HSE06 0.3, scattering by 0.2. From r²SCAN, shallow filled d levels left gaps too narrow, by 1.4 eV in CuCl and 0.5 in ZnO, probably partly because our basis is incomplete. The DFT code calculates the quasiparticle levels. Our own scripts extrapolate them in plane waves and k-points, interpolate the corrections onto the crystal's denser bands, and for heavy atoms may estimate spin–orbit coupling from its effect in r²SCAN.", "caveats": ["One step of GW depends on its start. From PBE it usually leaves gaps too narrow, most with shallow filled d levels, or where it more than doubles PBE's gap."]}, "notes": ["G₀W₀ from PBE, by the DFT code, on the structure that r²SCAN relaxed in the DFT code, with the screening's full dependence on frequency and without spin–orbit coupling or phonons."], "structure": {"cell": {"a": 9.836}, "sites": [["Sc", "8a", 0, 0, 0], ["Sc", "24d", 0.2859, 0, 0.25], ["O", "48e", 0.0955, 0.1415, 0.6311]], "relaxed_in": "r²SCAN", "starting_structure": "a measured one from the Crystallography Open Database"}, "values": {"band_gap_by_G₀W₀_from_PBE_in_eV": 6.34, "least_direct_gap_by_G₀W₀_from_PBE_in_eV": 6.34, "excess_of_the_least_direct_gap_over_the_band_gap_by_G₀W₀_from_PBE_in_eV": 0}, "notes_on_the_results": {"notes": ["Band gap by G₀W₀: 6.34 eV, direct, at Γ. Other k-points, in another valley or along a flat band, lie so near an edge in energy that whether the gap is direct is too close to tell. Taken at face value, the valence band is 0.01 eV lower at a point near k = (0.4, 0, 0) than at Γ. Here k is in the reciprocal axes of the conventional cell.", "In PBE, G₀W₀'s two edge states lie 3.91 eV apart. With bare exact exchange in place of PBE's exchange and correlation they would lie 16.2 eV apart, so screening takes back 9.9 eV. The quasiparticles' weights Z are 0.75 at the top and 0.79 at the bottom.", "Convergence: 16 k-points, with the screening and the empty bands cut off at 100 eV, give an unconverged 6.04 eV. Extrapolating the mesh, from 8 and 16 points, changes that by 0.00 eV. Extrapolating the basis, by runs with harder PAW files and cutoffs of up to 260 eV on a coarser mesh, and by a remainder that is fitted to higher cutoffs in small cells, changes it by +0.30 eV. The numerical error is about ±0.08 eV, mostly from the basis."], "on_the_method": {"caveats": ["The numerical error is about ±0.08 eV, mostly from the basis."], "uncertainty_of_the_calculation": {"band gap": "0.08 eV"}}}, "run_times": {"this_calculation": ["G₀W₀@PBE quasiparticle energies with their ground state, 3 runs (40 atoms): from 3.2 min (1 k-point, 2,450 bands, 165 eV screening cutoff) to 29 min (16 k-points, 1,240 bands, 100 eV screening cutoff) on 16 vCPUs, summing to 39 min.", "G₀W₀@PBE quasiparticle energies with their ground state, 2 runs (40 atoms, 1 k-point): 85 s (1,240 bands, 100 eV screening cutoff) and 4.8 min (1,322 bands, 105 eV screening cutoff) on 4 vCPUs (AMD EPYC).", "G₀W₀@PBE quasiparticle energies with their ground state (40 atoms, 1 k-point, 4,689 bands, 260 eV screening cutoff): 6.5 min on 60 vCPUs (AMD EPYC).", "r²SCAN single point with band energies (40 atoms, 3×3×3 k-mesh, bands at 1 k-point): 9 s on 4 vCPUs (AMD EPYC).", "Together these used 17 vCPU-hours."]}}